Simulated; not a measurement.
{"formula": "Ba8PtAu2", "space_group": "C2/m", "property": "electric field gradients and quadrupole couplings", "method": {"name": "r²SCAN", "program": "dft", "known_error": "These runs use's own PAW data, which differ from the ground state's."}, "notes": ["The gradients are for atoms at rest. Vzz is the tensor's principal value of largest size. A coupling is the size of eQVzz/h, for the isotope's tabulated quadrupole moment Q (Stone, IAEA, INDC(NDS)-0833, 2021). A site's number counts its element's sites in the structure's order.", "Spin–orbit coupling is left out, which can move the gradients at and beside Pt and Au. In our tests it moved some heavy elements' by next to nothing, and Bi's in Bi₂Se₃ by over half.", "We haven't compared a gradient at Pt with measurement, so the known error doesn't cover it."], "caution": "Some of these results are doubtful; see the notes after them.", "values": {"sites": {"Ba1": {"Vzz_1e21_V_per_m2": -8.18, "asymmetry": 0.22, "isotope": "137Ba", "quadrupole_coupling_size_MHz": 46.7, "highest_NQR_line_MHz": 23.5}, "Ba2": {"Vzz_1e21_V_per_m2": -3.81, "asymmetry": 0.13, "isotope": "137Ba", "quadrupole_coupling_size_MHz": 21.7, "highest_NQR_line_MHz": 10.9}, "Ba3": {"Vzz_1e21_V_per_m2": 5.81, "asymmetry": 0.98, "isotope": "137Ba", "quadrupole_coupling_size_MHz": 33.2, "highest_NQR_line_MHz": 19.1}, "Pt": {"Vzz_1e21_V_per_m2": 8.07, "asymmetry": 0.86}, "Au": {"Vzz_1e21_V_per_m2": -7.34, "asymmetry": 0.41, "Vzz_axis": "at 75° to its shortest bond (to Ba)", "isotope": "197Au", "quadrupole_coupling_size_MHz": 97.0, "highest_NQR_line_MHz": 49.9}}}, "structure": {"cell": {"a": 13.994, "b": 10.21, "c": 7.926, "beta": 108.41}, "sites": [["Ba", "4i", 0.1355, 0, 0.7549], ["Ba", "4i", 0.4249, 0, 0.2409], ["Ba", "8j", 0.1435, 0.2045, 0.2501], ["Pt", "2a", 0, 0, 0], ["Au", "4i", 0.3111, 0, 0.5445]], "relaxed_in": "r²SCAN", "starting_structure": "a calculated one from the Alexandria database"}, "ground_state": {"method": "r²SCAN", "program": "dft", "energy_above_hull_meV_per_atom": 25, "magnetic_order": "none", "kind_of_order_is_decided_in_this_method": false}, "notes_on_the_results": {"notes": ["By Löwdin's projections in the DFT code, Au's d orbitals hold 9.70 electrons, and dxy + dx²−y² − (dxz + dyz)/2 − dz² is 0.00, with z along the axis of Vzz. These counts move charge from anions to cations, so they compare only between sites with like neighbours, and to about 0.03 electron. A positive imbalance makes Vzz more positive, but uneven p orbitals, which aren't counted, often outweigh it.", "The gradient at Pt is what is left of large parts that cancel.", "The gradient at Au is less sure than the known error says. Those of linear gold(I) were 11 to 38% too small, and those of square-planar gold(III) up to 1.9 mm/s off, most of all where the measured one is near zero.", "At Ba1, Ba2, Ba3 and Pt, a coarser mesh of k-points may change the gradient by up to a quarter, or by 0.04 × 10²¹ V/m² where it is small.", "Where the asymmetry is near 1, Vzz's sign and axis say little."]}, "run_times": {"this_property": ["r²SCAN single point with electric field gradients (11 atoms, 384 k-points): 2.3 min on 4 vCPUs (Intel Xeon).", "r²SCAN single point with electric field gradients on a coarser k-mesh as a check (11 atoms, 175 k-points): 3.8 min on 4 vCPUs (Intel Xeon).", "r²SCAN single point (11 atoms, 175 k-points): 25 s on 16 vCPUs (AMD EPYC).", "Together these used 31 vCPU-minutes."]}}